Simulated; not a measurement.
{"formula": "AgC4NH3I", "space_group": "P-1", "property": "band gap", "method": {"name": "HSE06, without phonons or spin–orbit coupling, but for the values that name the coupling", "program": "dft", "known_error": "In our tests on 80 compounds of Cu or Ag, HSE06 missed the measured gap by 0.35 eV on average, and was usually too narrow."}, "notes": ["The change that spin–orbit coupling makes to the gap is from HSE06 made self-consistent with it.", "Coordinates of k are in the reciprocal axes of the conventional cell."], "structure": {"cell": {"a": 4.575, "b": 7.51, "c": 9.353, "alpha": 65.8, "beta": 75.42, "gamma": 78.36}, "sites": [["Ag", "2i", 0.2134, 0.333, 0.0481], ["C", "2i", 0.0077, 0.9244, 0.5763], ["C", "2i", 0.2577, 0.7776, 0.5905], ["C", "2i", 0.4413, 0.9403, 0.3106], ["C", "2i", 0.4732, 0.7851, 0.4571], ["N", "2i", 0.2117, 0.0808, 0.2935], ["H", "2i", 0.2758, 0.6625, 0.7065], ["H", "2i", 0.3308, 0.3245, 0.5376], ["H", "2i", 0.3869, 0.0498, 0.7956], ["I", "2i", 0.185, 0.6751, 0.134]], "relaxed_in": "r²SCAN+rVV10", "starting_structure": "a calculated one from the Open Quantum Materials Database"}, "values": {"band_gap_eV": 2.58, "gap_type": "indirect", "valence_top_at": "zone-boundary point k = (0, 0, 0.5)", "conduction_bottom_at": "zone-boundary point k = (0.5, 0, 0)", "least_direct_gap_eV": 2.85, "least_direct_gap_at": "zone-boundary point k = (0, 0, 0.5)", "band_gap_with_spin_orbit_eV": 2.43, "least_direct_gap_with_spin_orbit_eV": 2.7}, "measured": ["Measured: optical gap 2.92 eV (powder, diffuse reflectance)."], "ground_state": {"method": "r²SCAN+rVV10", "program": "dft", "energy_above_hull_meV_per_atom": 202, "band_gap_eV": 1.77, "band_gap_with_spin_orbit_eV": 1.66, "magnetic_order": "none"}, "run_times": {"this_property": ["HSE06 single point with band energies, 2 runs (20 atoms): 14 s (16 k-points, bands at 1 k-point) and 28 s (45 k-points, bands at 7 k-points) on 16 vCPUs (AMD EPYC).", "HSE06+SOC single point with band energies (20 atoms, 16 k-points, bands at 1 k-point): 83 s on 16 vCPUs (AMD EPYC).", "Together these used 33 vCPU-minutes."]}}